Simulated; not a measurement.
{"formula": "MgSO4", "space_group": "Cmcm", "property": "point defect", "of": {"defect": "Li on Mg's site"}, "method": {"name": "DD-RSH-CAM supercell at one k-point, with the atoms held where r²SCAN left them after a search in PBEsol, and corrected for its size", "program": "VASP 6.6.1, with our DFT code for the band gap and the permittivities, and pydefect 0.10.1 for the correction", "known_error": "Four deep acceptors' levels were 0.4 to 1.2 eV deeper than measured."}, "notes": ["Charges from +3 to −1 were calculated, in a supercell of 96 atoms whose images lie 10.4 Å apart. There, at one mean-value k-point, away from Γ, VASP relaxed 13 defect structures with PBEsol, and then, with r²SCAN, the best at each charge that the defect held. A relaxation stops, often at its first step in the second functional, once it is predicted to gain under 4 meV more in the first or 8 meV in the second, and that gain is counted. One that runs out of steps may have up to 50 meV left. The size correction (after Kumagai and Oba) uses a static permittivity of 5.0 to 8.6 by axis.", "VASP then ran DD-RSH-CAM on four of the defect's structures and on the perfect cell, with the atoms held. Those are the states that were stable in r²SCAN or might become so, and the hybrid hasn't tested any other charge. The valence-band top is the perfect cell's highest level, moved by r²SCAN's step from its k-point to the true top, and the gap of 10.7 eV is DD-RSH-CAM's by our DFT code. DD-RSH-CAM's share of exact exchange falls from 100% at short range to 40% at long range, which is the inverse of the crystal's electronic permittivity, and is half way between at 0.3 Å.", "This Li has no valence electron left to give once the defect's charge is −1, so at +1 the further holes are on the host's atoms, some of which may have formed a new bond. Only the nearest neighbours are listed, so longer bonds may be left out.", "The remaining notes are on the crystal's structure and ground state.", "The gap in r²SCAN is typically 20 to 30% too narrow, by our tests."], "caution": "Some of these results are doubtful; see the notes after them.", "values": {"host_band_gap_eV": 10.7, "stable_charges": [1, 0, -1], "further_charges_may_be_stable": true, "transition_levels": [{"charges": "+1/0", "above_valence_band_eV": 1.63, "below_conduction_band_eV": 9.07}, {"charges": "0/-1", "above_valence_band_eV": 2.62, "below_conduction_band_eV": 8.08}]}, "structure": {"cell": {"a": 5.184, "b": 7.899, "c": 6.464}, "sites": [["Mg", "4a", 0, 0, 0], ["S", "4c", 0, 0.351, 0.25], ["O", "8f", 0, 0.2493, 0.0621], ["O", "8g", 0.2346, 0.4622, 0.25]], "relaxed_in": "r²SCAN", "starting_structure": "a measured one from the Crystallography Open Database"}, "ground_state": {"method": "r²SCAN", "program": "our DFT code", "energy_above_hull_meV_per_atom": 0, "magnetic_order": "none"}, "notes_on_the_results": {"notes": ["As the Fermi level rises through the gap, the defect's charge goes from +1 to 0, then −1. (+1/0) lies 1.63 eV above the valence-band top and 9.07 eV below the conduction-band bottom. (0/−1) lies 2.62 eV above the valence-band top and 8.08 eV below the conduction-band bottom.", "Counting from the valence-band top, the study from r²SCAN's energies, in HSE06's gap of 7.8 eV, has (0/−1) at 1.88 eV. That puts (0/−1) 5.90 eV below HSE06's conduction-band bottom. That study's energy at a charge of 0 isn't plain r²SCAN's, whose self-interaction tends to spread a carrier. The trapped hole's energy is taken from its orbital, as calculated in the same structure without that carrier.", "At a charge of −1, it has 6 O at 2.01 to 2.23 Å, where Mg had 6 O at 2.01 to 2.14 Å. At a charge of 0, with one unpaired electron and 79% of the atoms' spin on one O, it has 6 O at 1.91 to 2.24 Å, where Mg had 6 O at 2.01 to 2.14 Å. At a charge of +1, it has 5 O at 1.85 to 2.30 Å, where Mg had 6 O at 2.01 to 2.14 Å (of which 1 O is now 2.38 Å away), and lies 0.3 Å off the site.", "At a charge of +1, DD-RSH-CAM leaves a force of 2.4 eV/Å, net of any in the perfect cell, on an atom, so that state might gain up to some tenths of an eV by relaxing. With self-interaction taken out, the study in r²SCAN traps a hole 1.88 eV from the valence-band top, at a charge of 0. Methods can differ by half an eV or more on such a carrier, even on one structure.", "No starting structure put a second hole into the first one's distortion, so a state with two may lie lower than any here, which would deepen its level or add one.", "In the study in r²SCAN, the last hole at a charge of +1 is bound hardly more deeply, if at all, than one that traps itself in the perfect crystal, which gains 0.91 eV with its self-interaction avoided. So it may belong or pass to the host, and that charge may not be stable. In our tests on nine oxides of Zn, Cd or main-group metals, DD-RSH-CAM's gap was always wider than the measured one, by 0.7 eV on average. So this gap may be too wide, and levels may lie nearer one edge or both than is given."]}, "run_times": {"this_property": ["Our DFT code, r²SCAN DFPT permittivity and Born charges with their ground state (12 atoms, 72 k-points, further k-points of its own for the field's response): 6 s on 16 vCPUs (AMD EPYC).", "Our DFT code, RPA@r²SCAN dielectric matrix at one q-point with its ground state (12 atoms, 4 k-points, 1,188 empty bands, 150 eV screening cutoff): 15 s on 16 vCPUs (AMD EPYC).", "Our DFT code, DD-RSH-CAM single point (12 atoms, 48 k-points): 15 s on 16 vCPUs (AMD EPYC).", "Our DFT code, DD-RSH-CAM's screened stand-in single point with band energies (12 atoms, 48 k-points, bands at 1 k-point): 18 s on 16 vCPUs (AMD EPYC).", "Our DFT code, r²SCAN single point (12 atoms, 72 k-points): 6 s on 4 vCPUs (AMD EPYC).", "Our DFT code, HSE06 single point with band energies (12 atoms, 48 k-points, bands at 1 k-point): 16 s on 16 vCPUs (AMD EPYC).", "Our DFT code, r²SCAN single point with band energies (12 atoms, 180 k-points, bands at 4 k-points): 10 s on 4 vCPUs (AMD EPYC).", "Our DFT code, r²SCAN DFPT Γ-point phonons, permittivity and Born charges with their ground state (12 atoms, 72 k-points, further k-points of its own for the field's response): 17 s on 16 vCPUs (AMD EPYC).", "pydefect, finite-size charge corrections, 21 runs: 2 to 4 s each on 4 vCPUs, summing to 59 s.", "Its runs, timed or not, include those on the perfect crystal, and the semilocal search for the defect's structures."]}}